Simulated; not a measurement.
{"material": "amorphous Hf₈₄Si₁₆ oxynitride with 33% N", "family": "amorphous high-κ oxides", "design": {"base": "Hf", "second": "Si", "second_percent": 16, "third": null, "third_percent": 0, "fourth": null, "fourth_percent": 0, "nitrogen": 33}, "nominal_atomic_percent": {"Hf": 30.92, "N": 20.85, "O": 42.34, "Si": 5.89}, "method": "One cell of this glass, which learned potentials quenched from the melt and DFT then relaxed. One cell's values scatter about the glass's. Springs kept the hot anions from pairing. So fast a quench leaves more disorder than a real glass has, and the composition may really crystallise or unmix. VASP then calculated the cells in r²SCAN+rVV10 at one k-point, without spin. A cell counts as relaxed if no force is over 0.15 eV/Å. A learned potential proposes how the ions follow a strain or a field, and directions in which it slides are pinned. That can leave one cell's modulus a fifth too high. The moduli are Voigt's averages, an upper bound. Neighbours are counted within 1.32 times the cation's usual distance to its three nearest anions, and their means are over the cations. The mean bond length averages each kind of bond's median. The formation energy is from the elements' crystals and molecules, whose runs had their own cutoff and k-meshes, with no correction. The electrons' responses are plain r²SCAN's. The spectrum is of independent electrons on a finer mesh, with the empty bands raised by HSE06's shift. Tauc's line is fitted where α is 30,000 to 200,000 per cm, and no gap is given where it ends well below the cells' lowest transitions. The index is at 633 nm, from ε∞ in a finite field, with that spectrum's dispersion.", "check_against_measurements": {"summary": "Against measurements on dense films and bulk glasses of oxides and oxynitrides, this method's mean error, and its root-mean-square error in a change, were: density 1% low and 5% (45 cases); Young's modulus 18% low and 21% (29 cases); index 1% high and 3% (34 cases); dielectric constant κ 3% low and 37% (76 cases); Tauc gap 13% low and 23% (31 cases, and 1 with no value). Over amorphous materials of all sorts, they were 1% high and 2% for 50 bond lengths, and 1% high and 13% for 53 coordination numbers. No formation energy or thermal conductivity was compared.", "properties": {"density": {"bar": "met", "least_change_taken_as_resolved": "12%"}, "Young's modulus": {"bar": "missed, with an error in a change of 21% (23% among films), against a bar of 11% and 64% for predicting no change", "least_change_taken_as_resolved": "26%"}, "refractive index": {"bar": "missed, with an error in a change of 4.1% among films, against a bar of 3.5% and 19% for predicting no change", "least_change_taken_as_resolved": "7%"}, "dielectric constant κ": {"bar": "missed, with an error in a change of 37% (45% among films), against a bar of 15% and 90% for predicting no change", "least_change_taken_as_resolved": "57%"}, "Tauc gap": {"bar": "missed, with an error in a change of 23%, against a bar of 9% and 39% for predicting no change", "least_change_taken_as_resolved": "26%"}, "mean bond length": {"bar": "missed, with an error in a change of 2.7% among films, against a bar of 2% and 22% for predicting no change", "least_change_taken_as_resolved": "4%"}, "mean coordination number": {"bar": "missed, with an error in a change of 13% (15% among films), against a bar of 10% and 69% for predicting no change", "least_change_taken_as_resolved": "17%"}}}, "atoms_in_the_cell": {"Hf": 32, "N": 22, "O": 43, "Si": 6}, "density_g_per_cm3": 8.85, "youngs_modulus_gpa": 136.235, "mean_coordination": 5.711, "mean_bond_length_angstrom": 2.08, "formation_energy_ev_per_atom": -2.886, "static_dielectric_constant": 19.051, "refractive_index": 2.256, "tauc_gap_ev": 3.917, "bulk_modulus_gpa": 110.753, "shear_modulus_gpa": 52.601, "electronic_dielectric_constant": 4.857, "hse06_gap_between_levels_at_gamma_ev": 3.787, "failures": [], "structure_from_the_learned_potential": {"cubic_cell_side_angstrom": 10.912, "positions_angstrom": {"Hf": [[8.207, 6.864, 0.073], [1.265, 3.755, 3.573], [9.982, 4.613, 9.1], [6.988, 2.457, 3.27], [3.981, 6.328, 6.862], [9.586, 1.647, 5.093], [3.275, 0.737, 3.26], [5.176, 9.274, 1.814], [7.51, 3.486, 10.755], [4.347, 4.023, 3.691], [9.369, 4.184, 2.266], [8.429, 9.887, 3.531], [2.729, 10.338, 0.017], [3.782, 0.593, 7.885], [1.603, 1.569, 5.629], [8.237, 10.78, 0.332], [0.685, 9.142, 4.657], [0.289, 1.274, 1.728], [5.822, 3.638, 6.771], [1.522, 8.517, 7.886], [4.286, 9.05, 5.171], [10.615, 6.915, 2.448], [3.1, 6.841, 2.36], [3.957, 2.372, 0.707], [4.712, 5.081, 10.018], [0.384, 5.658, 5.752], [8.759, 8.841, 8.317], [6.685, 0.376, 6.004], [2.222, 3.943, 8.367], [8.081, 1.296, 8.417], [0.393, 0.46, 8.697], [6.545, 6.289, 2.72]], "N": [[2.93, 8.099, 6.346], [0.437, 1.815, 3.819], [5.458, 3.192, 10.527], [10.754, 5.306, 3.737], [2.032, 8.034, 9.956], [8.606, 6.139, 2.044], [7.69, 10.403, 7.572], [2.718, 3.309, 2.065], [2.777, 3.966, 10.429], [8.203, 7.627, 6.71], [2.263, 10.34, 8.514], [4.332, 4.459, 8.094], [2.266, 10.625, 4.909], [6.953, 9.453, 4.897], [4.006, 1.052, 9.863], [5.816, 1.781, 7.907], [10.665, 9.48, 8.184], [7.004, 1.139, 10.244], [0.27, 3.427, 1.458], [8.761, 6.535, 8.985], [8.089, 2.664, 1.561], [1.493, 5.947, 1.174]], "O": [[4.64, 5.457, 2.286], [9.222, 4.739, 0.044], [8.143, 1.985, 6.499], [6.468, 4.356, 3.444], [0.346, 7.723, 6.027], [0.743, 5.736, 9.478], [6.509, 7.748, 1.268], [5.019, 2.281, 2.555], [2.001, 5.626, 7.152], [7.289, 6.857, 4.384], [2.657, 2.144, 7.355], [10.463, 7.423, 0.366], [4.521, 9.199, 10.389], [0.969, 3.694, 5.681], [3.073, 2.457, 4.476], [9.993, 10.513, 4.776], [4.698, 4.879, 5.539], [7.136, 5.069, 7.109], [4.837, 10.517, 6.457], [9.884, 8.479, 3.413], [8.406, 3.302, 8.956], [4.391, 6.999, 8.805], [4.113, 0.32, 1.299], [2.657, 5.332, 3.888], [8.844, 3.22, 4.038], [4.762, 7.84, 3.352], [3.181, 8.768, 1.515], [3.986, 6.637, 0.286], [1.447, 7.823, 3.332], [4.73, 10.379, 3.578], [7.074, 10.261, 1.928], [1.122, 0.733, 10.68], [7.866, 0.839, 4.205], [10.862, 1.228, 6.783], [9.533, 0.644, 9.727], [8.235, 8.958, 10.374], [9.622, 0.059, 1.818], [1.786, 0.022, 2.065], [6.67, 5.448, 10.704], [9.751, 5.233, 6.98], [0.409, 3.122, 8.777], [5.832, 2.331, 5.165], [5.491, 7.608, 6.121]], "Si": [[7.032, 7.904, 5.565], [1.743, 4.212, 0.889], [8.337, 6.115, 7.392], [5.564, 1.715, 9.593], [3.756, 7.799, 10.09], [0.973, 6.831, 10.666]]}}, "structure_relaxed_by_dft": {"cubic_cell_side_angstrom": 10.886, "positions_angstrom": {"Hf": [[8.158, 6.915, 0.125], [1.298, 3.722, 3.534], [9.992, 4.78, 9.114], [6.989, 2.345, 3.152], [3.984, 6.275, 6.798], [9.542, 1.67, 5.103], [3.292, 0.714, 3.228], [5.196, 9.28, 1.837], [7.516, 3.501, 10.692], [4.372, 3.959, 3.675], [9.359, 4.162, 2.26], [8.481, 9.865, 3.523], [2.692, 10.283, 0.043], [3.754, 0.425, 7.869], [1.57, 1.493, 5.584], [8.204, 10.827, 0.323], [0.707, 9.022, 4.796], [0.25, 1.257, 1.681], [5.916, 3.581, 6.673], [1.464, 8.217, 7.961], [4.203, 9.02, 5.125], [10.554, 6.91, 2.513], [3.09, 6.825, 2.394], [3.958, 2.343, 0.664], [4.691, 5.079, 9.972], [0.357, 5.557, 5.758], [8.696, 8.867, 8.31], [6.644, 0.356, 5.941], [2.332, 3.82, 8.212], [8.134, 1.382, 8.334], [0.418, 0.303, 8.646], [6.518, 6.254, 2.747]], "N": [[2.814, 8.067, 6.294], [0.397, 1.797, 3.775], [5.44, 3.186, 10.454], [10.721, 5.235, 3.733], [2.061, 8.188, 10.161], [8.596, 6.131, 2.082], [7.783, 10.468, 7.437], [2.764, 3.391, 2.009], [2.768, 4.015, 10.324], [8.141, 7.661, 6.713], [2.251, 10.161, 8.494], [4.394, 4.453, 8.022], [2.305, 10.554, 4.886], [6.952, 9.397, 4.821], [4.009, 1.014, 9.807], [5.808, 1.757, 7.818], [10.659, 9.325, 8.164], [7.026, 1.208, 10.131], [0.299, 3.416, 1.44], [8.647, 6.586, 9.006], [8.17, 2.554, 1.467], [1.435, 5.961, 1.139]], "O": [[4.625, 5.46, 2.35], [9.215, 4.784, 0.079], [8.03, 2.155, 6.436], [6.498, 4.261, 3.256], [0.276, 7.565, 6.119], [0.615, 6.275, 9.292], [6.553, 7.768, 1.338], [4.987, 2.233, 2.506], [2.02, 5.546, 7.113], [7.198, 6.699, 4.473], [2.636, 1.987, 7.32], [10.402, 7.575, 0.496], [4.584, 9.162, 10.456], [0.958, 3.599, 5.682], [3.025, 2.425, 4.438], [10.037, 10.501, 4.803], [4.759, 4.846, 5.48], [7.085, 5.102, 7.118], [4.864, 10.399, 6.457], [9.849, 8.391, 3.602], [8.477, 3.369, 8.931], [4.193, 7.005, 8.784], [4.128, 0.3, 1.287], [2.647, 5.299, 3.932], [8.774, 3.18, 3.986], [4.76, 7.813, 3.369], [3.197, 8.778, 1.625], [3.995, 6.615, 0.339], [1.439, 7.781, 3.391], [4.766, 10.388, 3.605], [7.044, 10.353, 1.933], [1.102, 0.708, 10.614], [7.885, 0.816, 4.215], [10.802, 1.23, 6.831], [9.518, 0.587, 9.652], [8.152, 8.996, 10.359], [9.627, 10.839, 1.804], [1.796, 0.07, 2.005], [6.633, 5.456, 10.743], [9.686, 5.258, 7.005], [0.476, 3.391, 8.796], [5.793, 2.322, 5.03], [5.424, 7.617, 6.126]], "Si": [[6.979, 7.875, 5.544], [1.746, 4.234, 0.831], [8.275, 6.151, 7.405], [5.55, 1.712, 9.497], [3.747, 7.802, 10.151], [0.93, 7.007, 10.722]]}}, "run_times": ["melt and quench on the learned potential PET-MAD-S 1.6 (with VASP's single points, to correct its pressure), 6 runs (98 to 103 atoms): 6,963 to 7,642 s each on 4 vCPUs (AMD EPYC).", "r²SCAN+rVV10 relaxation in VASP, 6 runs (98 to 103 atoms): 428 to 1,447 s each on 16 vCPUs (AMD EPYC).", "r²SCAN response to a field in VASP, 4 runs (98 to 103 atoms): 1,510 to 2,138 s each on 16 vCPUs (AMD EPYC).", "r²SCAN+rVV10 force constants in VASP, 4 runs (98 to 103 atoms): 530 to 796 s each on 16 vCPUs (AMD EPYC).", "r²SCAN+rVV10 elastic constants in VASP, 5 runs (98 to 103 atoms): 867 to 1,085 s each on 16 vCPUs (AMD EPYC).", "HSE06 levels in VASP, 4 runs (98 to 103 atoms): 226 to 596 s each on 16 vCPUs (AMD EPYC).", "r²SCAN optical spectrum in VASP, 4 runs (98 to 103 atoms): 541 to 882 s each on 16 vCPUs (AMD EPYC).", "r²SCAN+rVV10 elastic constants in VASP, with no result: 1,143 s on 16 vCPUs (AMD EPYC)."]}